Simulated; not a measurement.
{"formula": "ThC", "space_group": "Fm-3m", "property": "Bader charges", "method": {"name": "r²SCAN, with Bader's analysis of the density", "program": "our DFT code", "known_error": "In our tests on over 100 crystals, our DFT code's and VASP's mean charges of an element differed by 0.01 e in the median, and by about 0.3 e at most, in perchlorates, where our DFT code's match a calculation with all the electrons."}, "notes": ["A Bader charge is not an oxidation state: in a salt it's usually smaller, and in an alloy it also counts how the atoms share the space.", "Our own script averages the atoms' charges, and gives any maximum of the density on a bond between two like atoms of a non-metal or metalloid to those atoms.", "Electrons between the atoms, as in an electride, count as an atom's unless the density has a maximum there.", "The values leave out spin–orbit coupling."], "structure": {"cell": {"a": 5.364}, "sites": [["Th", "4a", 0, 0, 0], ["C", "4b", 0.5, 0.5, 0.5]], "relaxed_in": "r²SCAN", "starting_structure": "a calculated one from the Materials Project"}, "values": {"mean_charges_e": {"Th": 2.03, "C": -2.03}, "mean_basin_volumes_Å3": {"Th": 20.9, "C": 17.7}}, "ground_state": {"method": "r²SCAN", "program": "our DFT code", "energy_above_hull_meV_per_atom": 0, "magnetic_order": "none"}, "notes_on_the_results": {"notes": ["The remaining notes are on the crystal's structure and ground state.", "Spin–orbit coupling takes the ground state's density of states at the Fermi level from 0.40 to 0.53 per eV per atom."]}, "run_times": {"this_property": ["Our DFT code, r²SCAN single point with Bader charges (2 atoms, 5,488 k-points): 4 s on 4 vCPUs (AMD EPYC)."]}}